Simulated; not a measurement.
{"material": "amorphous Ge₄₆Si₁₇Se₂₇Te₁₀", "nominal_atomic_percent": {"Ge": 46.0, "Se": 27.0, "Si": 17.0, "Te": 10.0}, "how_its_cells_were_made": "A learned potential (a NEP) cooled 6 melts of about 100 atoms (starting temperature 1200 K) at 0.7 K/ps, under 0.3 GPa, and another, PET-MAD, annealed them. VASP, in r²SCAN+rVV10 without spin, then relaxed each glass's atoms and volume at 0 K. The melts were cooled under a load, which was chosen to bring six trial glasses near their measured densities. So fast a quench leaves more disorder than a real glass has, and the composition may really crystallise or unmix.", "cell": "Number 5 of 6. One cell's values scatter about the glass's.", "atoms_in_the_cell": {"Ge": 46, "Se": 27, "Si": 17, "Te": 10}, "structure": {"method": "A learned potential's quench, last relaxed in r²SCAN+rVV10 by our DFT code.", "cubic_cell_side_angstrom": 13.772, "positions_angstrom": {"Ge": [[9.72, 1.71, 11.94], [12.39, 3.04, 8.87], [13.63, 1.85, 10.59], [7.32, 5.17, 12.22], [5.97, 3.34, 5.76], [3.63, 3.87, 5.23], [11.32, 5.48, 5.56], [13.09, 8.42, 11.03], [4.76, 2.33, 0.59], [5.34, 0.7, 2.54], [1.94, 5.05, 13.73], [1.77, 3.45, 11.44], [7.09, 6.41, 3.64], [7.47, 4.32, 2.48], [3.81, 7.58, 6.68], [7.31, 13.66, 1.18], [2.32, 2.55, 3.46], [8.86, 8.05, 3.24], [6.14, 13.42, 7.4], [2.7, 11.06, 7.64], [6.88, 2.79, 9.77], [9.04, 1.23, 4.7], [8.47, 13.75, 10.51], [2.54, 13.29, 2.72], [5.47, 10.3, 3.01], [9.61, 5.43, 9.2], [9.73, 3.53, 2.02], [6.92, 2.28, 3.75], [13.75, 13.6, 9.15], [9.19, 9.79, 1.31], [7.09, 5.52, 5.94], [5.07, 7.67, 3.06], [5.81, 6.45, 7.83], [9.29, 4.84, 6.83], [12.33, 11.8, 8.1], [13.58, 4.25, 1.06], [5.28, 4.63, 9.48], [6.84, 3.63, 0.24], [13.67, 2.78, 6.83], [6.98, 1.95, 7.53], [8.64, 1.94, 0.34], [1.47, 0.44, 0.41], [8.81, 3.78, 10.8], [10.86, 8.88, 9.74], [8.5, 12.51, 5.26], [1.96, 4.15, 7.06]], "Se": [[3.51, 6.29, 4.6], [2.27, 8.84, 12.58], [7.07, 11.54, 8.61], [1.34, 12.12, 10.49], [12.38, 9.19, 13.31], [11.6, 11.95, 5.76], [6.77, 9.86, 0.71], [12.29, 0.69, 2.41], [12.26, 8.85, 3.83], [0.57, 11.7, 3.39], [4.78, 6.98, 0.8], [3.74, 9.65, 9.43], [6.23, 1.02, 11.23], [12.89, 5.83, 11.3], [3.1, 1.53, 12.65], [5.9, 12.86, 5.12], [4.91, 11.65, 12.12], [6.82, 8.2, 9.11], [12.04, 12.8, 12.65], [3.63, 11.26, 1.5], [5.0, 5.65, 11.57], [10.56, 1.51, 8.39], [10.45, 11.23, 9.41], [1.61, 8.15, 2.53], [0.02, 9.88, 7.94], [3.45, 4.07, 1.76], [8.75, 11.75, 12.05]], "Si": [[13.2, 1.86, 0.63], [12.36, 3.43, 4.91], [0.64, 10.21, 13.52], [0.54, 12.45, 12.66], [12.64, 6.49, 7.32], [10.96, 6.93, 3.62], [11.96, 5.34, 9.29], [11.88, 8.65, 7.59], [9.19, 2.42, 6.77], [12.06, 1.35, 12.37], [1.5, 10.35, 1.91], [8.86, 7.56, 9.97], [11.11, 9.69, 5.66], [5.12, 11.41, 9.84], [10.94, 2.16, 3.56], [6.91, 11.88, 13.3], [2.51, 7.37, 0.57]], "Te": [[1.01, 0.45, 6.74], [4.37, 9.95, 5.76], [0.46, 4.55, 3.59], [1.46, 6.59, 7.91], [3.91, 13.35, 8.74], [8.61, 7.4, 12.48], [9.12, 12.25, 2.6], [11.27, 5.7, 1.24], [3.26, 3.03, 9.05], [8.67, 9.07, 5.64]]}}, "density": {"method": "The volume that VASP's r²SCAN+rVV10 gave after the learned potential's quench.", "known_error": "It was about 4% under the measured density in 32 chalcogenide glasses and films.", "g_per_cm3": 4.59}, "thermal_conductivity": {"method": "Calculated by the harmonic theory of Allen and Feldman, in r²SCAN+rVV10 without spin, by our plane-wave PAW DFT code. That relaxed the cell's atoms again at its volume, to 0.003 eV/Å, and found its force constants by perturbation theory, at 300 eV and Γ. They were interpolated to 4×4×4 wavevectors, with the long-ranged forces of the Born charges. A mode's diffusivity sums its couplings to the others by the heat flux, and we gave that sum's delta function a Gaussian's standard deviation of 0.51 meV, which is four spacings of the lower half of the modes. The modes have Bose–Einstein statistics, and the structure is frozen at every temperature. Anharmonicity, the long free paths of sound waves, any electrons' heat and a film's interfaces are left out.", "known_error": "It usually reads low, and it failed its check on changes. For about 35 chalcogenide glasses and films at room temperature, it gave a median of about 0.75 of the measured value, and 0.6 to 1.15 for eight in ten. Most bulk selenides read about 0.7, as did Ge₂Sb₂Te₅, the best-measured film, while one laboratory's films and two Te-rich glasses mostly read high. It followed the changes among bulk Ge–Ga–Se glasses, but among like tellurides it did worse than assuming none. Other temperatures are unchecked, and many such glasses soften or crystallise below 600 K.", "at_300_k_w_per_m_k": 0.208, "along_x_y_and_z_at_300_k_w_per_m_k": [0.209, 0.205, 0.21], "by_temperature_w_per_m_k": {"100 K": 0.181, "150 K": 0.197, "200 K": 0.203, "250 K": 0.206, "300 K": 0.208, "400 K": 0.21, "500 K": 0.211, "600 K": 0.212}}, "dielectric_response": {"method": "Perturbation theory in r²SCAN+rVV10 by our DFT code, on one shifted k-point, with the ions' part from the harmonic modes at Γ. One soft mode can dominate that part in a cell.", "known_error": "These weren't checked against measurements, and defect levels in a quenched cell's gap can inflate them. In 99 chalcogenide cells the electronic constant was a median 6% above that of a method in VASP, and the static one 9%. In this cell, the program warned that the k-points may be too few for this response.", "electronic_dielectric_constant": 14.6, "static_dielectric_constant": 19.9, "mean_born_charges_e": {"Ge": 0.89, "Se": -1.87, "Si": 1.32, "Te": -1.29}}, "run_times": ["r²SCAN+rVV10 relaxation, perturbation theory with a field and Allen–Feldman sums in our DFT code (100 atoms): 787 s on 16 vCPUs (AMD EPYC)."]}